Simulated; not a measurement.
{"formula": "Ti2IrGa", "space_group": "F-43m", "property": "plasma frequency and Fermi velocity", "method": {"name": "r²SCAN", "program": "The DFT code and BoltzTraP2 26.3.1", "known_error": "In our tests on 28 metals, its plasma frequencies missed the measured ones by 13% in the median and were mostly too high, most of all in the magnets Fe and FeSn, at 1.7 and 2.6 times the measured."}, "notes": ["BoltzTraP2 interpolated the bands from 120 irreducible k-points. The sums over the Fermi surface are at 300 K, without spin–orbit coupling. The plasma frequency is Drude's, unscreened. All electrons are taken to have one mean free path λ, which isn't calculated. Correlations that make electrons heavier are left out.", "These are the figures of the magnetic order that is given, and can change much with that order.", "The remaining notes are on the crystal's structure and ground state.", "r²SCAN can give a metal moments that are too large, or that the real one lacks, and can choose the wrong order."], "values": {"plasma_frequency_eV": 2.61, "rms_fermi_velocity_1e5_m_per_s": 2.93, "resistivity_times_mean_free_path_1e-16_ohm_m2": 23.5, "spin_polarisation_of_current_percent": 100}, "structure": {"cell": {"a": 6.209}, "sites": [["Ti", "4a", 0, 0, 0], ["Ti", "4c", 0.25, 0.25, 0.25], ["Ir", "4b", 0.5, 0.5, 0.5], ["Ga", "4d", 0.75, 0.75, 0.75]], "relaxed_in": "r²SCAN", "starting_structure": "a calculated one from the Open Quantum Materials Database"}, "ground_state": {"method": "r²SCAN", "program": "dft", "energy_above_hull_meV_per_atom": 38, "magnetic_order": "ferromagnetic"}, "notes_on_the_results": {"notes": ["The mean plasma frequency is 2.61 eV for the majority spin and 0.03 eV for the minority spin, which add in squares. In these sums the two spins have 0.45 and 0.00 states per eV and atom. With one relaxation time, the current's spin polarisation is 100%, in favour of the majority spin."]}, "run_times": {"this_property": ["r²SCAN single point with band energies, 3 runs (4 atoms, 15×15×15 k-mesh, spin-polarised): from 28 s (bands at 120 k-points) to 48 s (bands at 320 k-points) on 4 vCPUs (Intel Xeon), summing to 1.8 min.", "BoltzTraP2, band interpolation and Boltzmann transport, 2 runs (4 atoms, 6 bands): 6 s (120 irreducible k-points) and 7 s (56 irreducible k-points) on 4 vCPUs (AMD EPYC).", "Together these used 7.9 vCPU-minutes."]}}